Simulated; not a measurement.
{"formula": "Pb2AcPaSe6", "space_group": "R3", "property": "orbital make-up of the electronic states", "method": {"name": "r²SCAN+rVV10, with Löwdin's projections of the states", "program": "our DFT code", "known_error": "In our tests on 61 crystals, our DFT code and VASP agreed within 0.05 eV on a centre and 1 point on a share nine times in ten, but another choice of orbitals often changes a share by 10 to 60% of itself, and typically moves a centre by 0.1 eV, or by 0.3 for an early metal's d and 0.7 for a metal's p."}, "notes": ["Our DFT code projects the states on free atoms' orbitals, made orthogonal by Löwdin's method, and our own script averages over energy, so counts and shares are approximate.", "A shell's centre is the mean energy of the middle 80% of its filled states, over all its element's atoms, and its marks are the means around their 10% and 90% points. Its count includes its share of the bonds, so a formally empty shell has one too.", "Energies are from the valence-band top, and states are counted down to −12 eV, or −17 for Pb 6s, Pb 6p, Ac 6d, Pa 6d and Se 4p. A shell may have gaps between its marks, so its centre is a mean and needn't be a level. Weight in a distant band can pull a mark far out, and the centre too.", "In reality the 5f states of Pa are much changed by spin–orbit coupling and by correlation, which are left out, so their figures are only a rough guide.", "The shares of the highest filled and the lowest empty state are means over any states that are degenerate with them. Those within 0.3 eV can differ, since a flatter band nearby can outweigh that state.", "The rest of the states lies in shells that aren't named, such as most elements' outer s, or in no orbital, as between the atoms. Most metals' empty p shells aren't projected on, so their neighbours' counts and shares take in part of that weight.", "The d shells of Ac and Pa are wide enough to take in part of the neighbours' states, so their weight in the filled states can be too high.", "The f shell of Ac is empty in the free atom, so its count is mixed in from other states, and its weight in the filled states depends much on the projection.", "These states are calculated without spin–orbit coupling, which would split Pb 6p and Se 4p.", "The remaining notes are on the crystal's structure and ground state.", "Few compounds of Pa have been made, so a missing competing phase is likelier than usual.", "Without spin–orbit coupling, the gap in r²SCAN+rVV10 of a compound of Pb, Bi or Po can be far wider than the real one, as it is in PbTe and Bi₂Te₃.", "With spin–orbit coupling a gap in r²SCAN+rVV10 is usually too narrow, so it needn't be nearer the real one than the gap without."], "values": {"filled_shells": {"Pb 6s": {"electrons_per_atom": 1.9, "centre_eV": -6.8, "lower_mark_eV": -9.0, "upper_mark_eV": -0.9}, "Pb 6p": {"electrons_per_atom": 1.5, "centre_eV": null, "lower_mark_eV": null, "upper_mark_eV": -1.4}, "Ac 6d": {"electrons_per_atom": 1.7, "centre_eV": null, "lower_mark_eV": null, "upper_mark_eV": -0.9}, "Ac 5f": {"electrons_per_atom": 0.5, "centre_eV": -2.62, "lower_mark_eV": -10.6, "upper_mark_eV": -0.6}, "Pa 6d": {"electrons_per_atom": 2.7, "centre_eV": null, "lower_mark_eV": null, "upper_mark_eV": -1.1}, "Pa 5f": {"electrons_per_atom": 1.7, "centre_eV": -1.14, "lower_mark_eV": -2.7, "upper_mark_eV": -0.4}, "Se 4p": {"electrons_per_atom": 4.5, "centre_eV": -1.78, "lower_mark_eV": -3.4, "upper_mark_eV": -0.6}}, "shares_within_0.3_eV_of_the_valence_band_top_percent": {"Se 4p": 71, "Pb 6s": 11, "Pa 5f": 10, "Pa 6d": 3, "Ac 6d": 2, "Ac 5f": 1, "Pb 6p": 1, "the rest": 2}, "shares_within_0.3_eV_of_the_conduction_band_bottom_percent": {"Pa 5f": 91, "Se 4p": 3, "Pb 6p": 3, "Ac 6d": 1, "the rest": 1}, "shares_of_the_highest_filled_state_percent": {"Se 4p": 58, "Pb 6s": 17, "Pa 5f": 17, "Pa 6d": 4, "Ac 5f": 1, "Pb 6p": 1, "the rest": 2}, "shares_of_the_lowest_empty_state_percent": {"Pa 5f": 97, "Pb 6p": 1, "Se 4p": 1, "the rest": 1}}, "structure": {"cell": {"a": 7.585, "c": 19.618}, "sites": [["Pb", "3a", 0, 0, 0], ["Pb", "3a", 0, 0, 0.4919], ["Ac", "3a", 0, 0, 0.2016], ["Pa", "3a", 0, 0, 0.6937], ["Se", "9b", 0.004, 0.3774, 0.4336], ["Se", "9b", 0.0476, 0.6662, 0.2704]], "relaxed_in": "r²SCAN+rVV10", "starting_structure": "a calculated one from the Alexandria database"}, "ground_state": {"method": "r²SCAN+rVV10", "program": "our DFT code", "energy_above_hull_meV_per_atom": 83, "magnetic_order": "none"}, "notes_on_the_results": {"notes": ["Part of Pb 6p lies far down, among the s bands, which pull its lower mark down to −11.2 eV, and can pull its centre too, which comes out at −3.35 eV, so neither is given as a value.", "Part of Ac 6d lies far down, among the s bands, which pull its lower mark down to −11.9 eV, and can pull its centre too, which comes out at −3.67 eV, so neither is given as a value.", "Part of Pa 6d lies far down, among the s bands, which pull its lower mark down to −12.0 eV, and can pull its centre too, which comes out at −3.85 eV, so neither is given as a value."]}, "run_times": {"this_property": ["Our DFT code, r²SCAN+rVV10 single point with density of states (10 atoms, 4×4×4 k-mesh, 9×9×9 k-mesh for the density of states): 83 s on 16 vCPUs (Intel Xeon)."]}}